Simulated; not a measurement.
{"formula": "Zr2Ni3IrSi4", "space_group": "P-4m2", "property": "relaxed structure and formation energy", "method": {"name": "r²SCAN", "program": "dft", "known_error": "On magnetic metals in our tests, it missed measured formation enthalpies by 0.08 eV per atom and volumes by 2% on average. Its competing phases and elements may have used any of our builds. Put on one zero, their energies agreed within 0.13 meV per atom in nine of ten, but about one magnetic run in fifty ended in another state."}, "notes": ["A learned potential took the relaxation's first steps, and DFT finished it. No distortion of lower symmetry was looked for, except any that an order of spins or orbitals brings, so the crystal may be unstable against one.", "The values with spin–orbit coupling rest on a further run, with no atom moved and the spins started along c. All the others leave it out.", "The hull is built from a list of measured and predicted phases of these elements, in the same method. Most of those were relaxed by a learned potential and then loosely by DFT, which in a few left the potential's cell as it was.", "In our tests the cohesive energies of 22 transition metals missed by 0.4 eV per atom on average, and a compound carries its elements' errors in proportion.", "The states at the Fermi level are averaged over about 0.1 eV.", "A label such as Ni1 counts that element's sites, in the structure's order.", "Our list of phases has no other structure of this formula, so none was compared."], "caution": "Some of these results are doubtful; see the notes after them.", "values": {"formation_energy_eV_per_atom": -0.887, "energy_above_hull_meV_per_atom": 2, "cohesive_energy_eV_per_atom": 6.0, "band_gap_eV": 0.0, "states_at_fermi_level_per_eV_per_atom": 0.28, "unenhanced_sommerfeld_coefficient_mJ_per_K2_per_mol_of_atoms": 0.66, "density_g_per_cm3": 7.88, "volume_Å3_per_atom": 13.97, "magnetic_order": "antiferromagnetic", "kind_of_order_is_decided_in_this_method": true, "net_moment_μB_per_formula_unit": 0.0, "formation_energy_with_spin_orbit_eV_per_atom": -0.884, "band_gap_with_spin_orbit_eV": 0.0, "states_at_fermi_level_with_spin_orbit_per_eV_per_atom": 0.28, "dimensions_of_bonding": 3, "is_polar": false, "nearest_neighbours_Å": {"Ni–Si": 2.2, "Ir–Si": 2.35, "Zr–Si": 2.94}, "neighbours": {"Zr": "8 Si (4 at 2.94 and 4 at 2.96 Å), 6 Ni (4 at 2.94 and 2 at 3.12 Å) and 2 Ir at 3.12 Å", "Ni1": "4 Si at 2.35 Å, 4 Ir at 2.73 Å and 4 Zr at 3.12 Å [distorted cuboctahedron]", "Ni2": "5 Si (1 at 2.20 and 4 at 2.24 Å) and 4 Zr at 2.94 Å", "Ir": "4 Si at 2.35 Å, 4 Ni at 2.73 Å and 4 Zr at 3.12 Å [distorted cuboctahedron]", "Si1 and Si2": "4 Ni at 2.24 Å, 4 Si at 2.73 Å and 4 Zr at 2.96 Å", "Si3": "3 Ni (1 at 2.20 and 2 at 2.35 Å), 2 Ir at 2.35 Å and 4 Zr at 2.94 Å"}, "shortest_distances_of_other_pairs_Å": {"Ni–Ni": 3.57, "Zr–Zr": 3.85, "Ir–Ir": 3.85}, "lowest_mixture_of_other_formulas": [{"formula": "ZrNi2Si2", "space_group": "I4/mmm", "share_of_atoms": 0.684, "formation_energy_eV_per_atom": -0.844, "structure_is_from": "the Materials Project"}, {"formula": "ZrIrSi", "space_group": "Pnma", "share_of_atoms": 0.19, "formation_energy_eV_per_atom": -1.2, "structure_is_from": "the Materials Project"}, {"formula": "Ni5Ir7Si12", "space_group": "P1", "share_of_atoms": 0.126, "formation_energy_eV_per_atom": -0.665, "structure_is_from": "our own calculations"}], "energy_above_that_mixture_meV_per_atom": 2}, "structure": {"cell": {"a": 3.854, "c": 9.403}, "sites": [["Zr", "2g", 0, 0.5, 0.2604], ["Ni", "1a", 0, 0, 0], ["Ni", "2g", 0, 0.5, 0.6222], ["Ir", "1b", 0.5, 0.5, 0], ["Si", "1c", 0.5, 0.5, 0.5], ["Si", "1d", 0, 0, 0.5], ["Si", "2g", 0, 0.5, 0.8567]], "relaxed_in": "r²SCAN", "before_relaxation": {"source": "a calculated one from the Alexandria database", "space_group": "P-4m2", "cell": {"a": 3.868, "c": 9.534}, "sites": [["Zr", "2g", 0, 0.5, 0.2591], ["Ni", "1a", 0, 0, 0], ["Ni", "2g", 0, 0.5, 0.6234], ["Ir", "1b", 0.5, 0.5, 0], ["Si", "1c", 0.5, 0.5, 0.5], ["Si", "1d", 0, 0, 0.5], ["Si", "2g", 0, 0.5, 0.8558]]}}, "notes_on_the_results": {"notes": ["The formation energy is relative to ω-Zr (lower in r²SCAN than its usual form), ferromagnetic fcc Ni, fcc Ir and diamond Si.", "Only some starts reach its moments, and DFT often gives such a metal moments that the real one lacks, so this one's may not be real.", "Its electrons could fill whole bands, but these overlap the next by at least 0.99 eV."]}, "run_times": {"relaxation_and_ground_state": ["The learned potential PET-OMat, first guess at the structure, which DFT may not use (10 atoms): 6 s on 4 vCPUs (AMD EPYC).", "r²SCAN single point, 13 runs: from 10 s (10 atoms, 256 k-points, light settings) to 88 s (10 atoms, 648 k-points, spin-polarised) on 4 vCPUs (AMD EPYC), summing to 7.3 min.", "r²SCAN single point, 4 runs (spin-polarised): from 16 s (20 atoms, 128 k-points, light settings) to 47 s (40 atoms, 81 k-points, light settings) on 16 vCPUs (AMD EPYC), summing to 1.8 min.", "r²SCAN relaxation (10 atoms, 256 k-points, 6 steps): 29 s on 4 vCPUs (AMD EPYC).", "r²SCAN relaxation (20 atoms, 128 k-points, spin-polarised, 5 steps): 32 s on 16 vCPUs (AMD EPYC).", "r²SCAN single point with band energies (20 atoms, 384 k-points, bands at 97 k-points, spin-polarised): 64 s on 16 vCPUs (AMD EPYC).", "r²SCAN single point with density of states (20 atoms, 64 k-points, 512-point k-mesh for the density of states, spin-polarised): 31 s on 16 vCPUs (AMD EPYC).", "r²SCAN+SOC single point with density of states (20 atoms, 64 k-points, 512-point k-mesh for the density of states): 50 s on 16 vCPUs (AMD EPYC).", "Together these used 1.8 vCPU-hours."]}}